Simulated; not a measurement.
{"formula": "CeAl3", "space_group": "P6_3/mmc", "property": "optical response and colour of a metal", "method": {"name": "r²SCAN", "program": "dft", "known_error": "In our tests on 21 metals, its reflectance near 633 nm missed the measured one by 4 percentage points in the median, but by 19 to 28 in copper, TiN and AuAl₂, and in an earlier test by 38 in VN."}, "notes": ["The spectrum is that of independent particles, without local fields or spin–orbit coupling. The free electrons' damping isn't calculated, but taken as 0.1 eV. The transitions between bands are smeared by 0.1 eV, and their lifetimes, which would smooth peaks and dips, are left out.", "A reflectance is a flat surface's at normal incidence, and the colour is that of its mirror reflection in daylight. They and ε are means over polarisations. The film is free-standing and has that mean ε, and the sunlight is AM1.5G. The sphere is far smaller than the wavelength, and a value for a range is a mean over photon energy.", "The lowest plasmon is taken as the first energy at which ε₁ rises through zero with an ε₂ under 2, or under 5 if that zero is sharp. The strongest peak of energy loss can lie far higher. Over 8 eV ε₁ often grazes zero, so the plasmon can be many eV wide, and another zero could have counted. Its energy hasn't been tested against measurement.", "The remaining notes are on the crystal's structure and ground state.", "r²SCAN leaves the 4f electron of trivalent Ce at the Fermi level, which can make an insulator a metal. A partly filled 4f shell has several states in r²SCAN, and a calculation can end in one that is up to 0.1 eV per atom above the lowest.", "r²SCAN can give a metal moments that are too large, or that the real one lacks, and can choose the wrong order."], "caution": "Some of these results are doubtful; see the notes after them.", "structure": {"cell": {"a": 6.541, "c": 4.581}, "sites": [["Ce", "2c", "1/3", "2/3", 0.25], ["Al", "6h", 0.8598, 0.7196, 0.25]], "relaxed_in": "r²SCAN", "starting_structure": "a calculated one from the Materials Project"}, "values": {"unscreened_plasma_energy_of_free_electrons_eV": 2.75, "least_unscreened_plasma_energy_over_polarisations_eV": 2.02, "polarisation_of_plasmon_and_onset": "along c", "lowest_plasmon_eV": 13.79, "interband_onset_eV": null, "reflectance_percent": {"450 nm": 53, "550 nm": 56, "633 nm": 60, "650 nm": 60}, "permittivity_at_633_nm": {"ε1": -4.0, "ε2": 24}, "interband_ε2": {"0.5 eV": 53, "0.75 eV": 43, "1 eV": 46, "1.25 eV": 39, "1.5 eV": 33, "2 eV": 23, "3 eV": 14, "5 eV": 8.7}, "plasmonic_quality_−ε1/ε2_at_633_nm": 0.17, "colour_CIELAB": {"L*": 80, "a*": 1, "b*": 3, "C*": 3}, "sunlight_absorbed_by_an_opaque_piece_percent": 40, "daylight_through_a_10_nm_film_percent": 21, "width_of_hyperbolic_range_eV": 0.0, "absorption_of_a_small_sphere_in_water_um2_per_um3": {"400 to 700 nm": 14, "700 to 1350 nm": 4.0}, "mean_interband_ε2_from_800_to_2500_nm": 42}, "measured": ["Measured on CeAl3 (phase not stated): plasma energy 4 eV (10 K, Drude, unrenormalised, above coherence temperature, optical conductivity)."], "ground_state": {"method": "r²SCAN", "program": "dft", "energy_above_hull_meV_per_atom": 0, "magnetic_order": "antiferromagnetic", "kind_of_order_is_decided_in_this_method": false}, "notes_on_the_results": {"notes": ["The free electrons' plasma energy is 2.75 eV (2.1 across c and 3.8 along c). The plasmon is given for light polarised along c, where the crystal conducts best. That polarisation's ε₁ first rises through zero at 1.09 eV, but with an ε₂ of 37 that is too damped to count as a plasmon. The lowest zero that is sharp, or has little loss, is the plasmon at 13.79 eV.", "For light polarised along c, the ε₂ of the transitions between bands is already over 1 at 0.3 eV, the lowest energy that is looked at, so no onset is given. A clear window, in which it stays under 1 just above the plasmon, is looked for only where the plasmon lies under 5 eV.", "At 633 nm, depending on the polarisation, it reflects 58% across c and 63% along c, a contrast of 5 points.", "The absorption of a small sphere of it in water has no strong, clear peak between 0.5 and 5 eV, but rises to 54 μm² per μm³ by 5 eV. The sphere's plasmon needs ε₁ near −3.5 and a small ε₂.", "From 0.35 eV to 1.09 eV, ε₁ is negative for one polarisation and positive for another, and that is the widest of several such stretches. But to count as hyperbolic it has to be larger in size than ε₂ in both, and no such range is 0.05 eV wide. Within that stretch it comes nearest at 0.69 eV, where ε is 22 + 45i across c and −24 + 49i along c.", "These are the figures of the magnetic order that is given, and can change much with that order. The plasma energy and colour can be far off if the moments are false. Correlation, which makes the electrons of a narrow f band heavier, is left out, so the real plasma energies are probably lower. Its magnetic order, with its orbitals, has less symmetry than the structure, and so adds to any difference between polarisations. Domains, or warmth, would average that part out. r²SCAN misplaces the f levels of Ce, so the transitions from or to them are unreliable.", "The remaining notes are on the crystal's structure and ground state.", "Learned potentials relaxed some other structures of this formula and put them higher, and DFT didn't calculate them, so one may still be lower.", "The magnetic order is undecided, since the lowest states are too close to rank with confidence.", "A distortion to a lower symmetry strains the crystal by up to 0.4% and shifts atoms by up to 0.02 Å, which is averaged out in the structure that is given."]}, "run_times": {"this_property": ["r²SCAN single point with independent-particle optics (8 atoms, 576 k-points, 73 empty bands, spin-polarised): 21 min on 16 vCPUs (AMD EPYC)."]}}